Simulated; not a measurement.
{"formula": "Mo3N2", "space_group": "R-3m", "property": "surface energy and work function", "of": {"face": "(0 1 -1 2)", "termination": "N, with Mo at 0.53 Å beneath it as cut"}, "method": {"name": "r²SCAN on a slab", "program": "dft", "known_error": "In our r²SCAN tests, work functions were 0.2 eV too low on average and up to 0.7 (37 faces of 16 crystals), and five elements' mean surface energies within 21% of measurement; compounds' are untested."}, "notes": ["The surface stress is rough: in our test on one face of a metal, it went from 0.8 to 1.9 N/m with the mesh and the thickness.", "The cut breaks 34.5 Mo–Mo (2.85 to 2.86 Å) and 17.3 Mo–N (2.13 to 2.20 Å) bonds per nm², for the two new faces together.", "The slab is bare and stoichiometric. A learned potential (PET-OMat) chose its cut and starting positions, from which r²SCAN relaxed it. A reconstruction may have been missed, and no other thickness was tried."], "values": {"surface_energy_J_per_m2": 2.78, "work_function_eV": 4.34, "tensile_surface_stress_averaged_over_directions_N_per_m": 3.4, "outer_atoms_move_out_from_slab_middle_A": {"N": -0.2}}, "structure": {"cell": {"a": 2.851, "c": 23.88}, "sites": [["Mo", "3a", 0, 0, 0], ["Mo", "6c", 0, 0, 0.1178], ["N", "6c", 0, 0, 0.2724]], "relaxed_in": "r²SCAN", "starting_structure": "a calculated one from the Open Quantum Materials Database", "slab": {"atoms": 30, "thickness_A": 14.5, "surface_cell": {"a": 2.85, "b": 8.13, "gamma": 90.0}}}, "ground_state": {"method": "r²SCAN", "program": "dft", "energy_above_hull_meV_per_atom": 15, "magnetic_order": "none"}, "run_times": {"this_property": ["The learned potential PET-OMat, first guess at the structure, which DFT may not use (5 atoms): 11 s on 4 vCPUs (AMD EPYC).", "The learned potential PET-OMat, screening and relaxations of candidate slabs, 3 runs (at most 112 atoms): from 34 s (1 face) to 2.4 min (12 faces) on 16 vCPUs, summing to 3.6 min.", "r²SCAN relaxation in a fixed cell, 4 runs (cell with vacuum): from 10 s (10 atoms, 169 k-points, 7 steps) to 53 s (30 atoms, 65 k-points, 8 steps) on 16 vCPUs (AMD EPYC), summing to 2.2 min.", "r²SCAN single point, 4 runs: from 27 s (10 atoms, 1,881 k-points) to 34 s (30 atoms, 133 k-points, cell with vacuum) on 16 vCPUs (AMD EPYC), summing to 2.0 min.", "r²SCAN single point, 4 runs: from 18 s (10 atoms, 361 k-points, cell with vacuum) to 60 s (5 atoms, 3,591 k-points) on 4 vCPUs (AMD EPYC), summing to 2.7 min.", "Together these used 2.3 vCPU-hours.", "These runs were for 4 cuts of its faces together."]}}